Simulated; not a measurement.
{"material": "amorphous La₂Sr₂O₅ on monolayer MoS₂", "family": "amorphous insulators on monolayer channels", "design": {"channel": "MoS2", "host": "La", "guest": "Sr", "share": 0.5, "nitrogen": 0}, "what": "one cell of amorphous La₂Sr₂O₅", "formula": "La22Sr22O55", "method": "Quenched from the melt with the learned potential PET-MAD, which also gave the vibrations, and relaxed with its cell in r²SCAN (our DFT code). The gap with vibrations is from one snapshot, so its difference from the gap at rest is noisy. A gap is at Γ. It passes over one filled level for every 20 anions, and up to as many empty ones that are spread over fewer than ten atoms. The optical permittivity is from r²SCAN in VASP.", "check_against_measurements": {"summary": "This method failed its check, against 20 barriers for holes by photoemission on MoS₂ and WS₂ of one or more layers. A change of insulator was 1.31 eV off (root mean square), where 0.5 was allowed and predicting no change gives 1.28. The values were 1.0 eV off, and the worst, one each of TiO₂ and ZnO, 2.5 eV. Three changes of channel on silica were 0.95 eV off, against 0.57. Six conduction edges by internal photoemission were from 0.4 eV too low to 1.4 eV too high. These figures are from before hydrogen was tethered to the anions in the melt. The channel's gap, which the barrier for electrons subtracts, is unchecked, as are the density, the permittivity and the bonds.", "properties": {}}, "caveats": ["By our own rule, a cell is partly crystallised if its cations' strongest Bragg peak is over half a perfect crystal's. Glassy ones have 0.15 to 0.4 of it, and some lie between.", "The hybrid's gaps of these glasses can miss those of real films by about 2 eV either way. Silica's is 9.9 eV against a measured 8.9 (Afanas'ev and Stesmans, 2000)."], "quench_ps": 13.8, "partly_crystallised": false, "density_g_cm3": 4.908, "optical_permittivity_zz": 3.534, "gap_ev": {"r2scan": 2.6, "hse06": 3.52, "dielectric_dependent_pbe0": 4.505, "dielectric_dependent_pbe0_with_vibrations": 4.307}, "cations": {"La": {"anions_around": 5.773, "median_bond_angstrom": 2.423}, "Sr": {"anions_around": 5.091, "median_bond_angstrom": 2.5}}, "largest_force_left_ev_angstrom": 0.124, "structure_from_learned_potential": {"lattice_angstrom": [[12.68, 0.0, 0.0], [0.0, 12.68, 0.0], [0.0, 0.0, 12.68]], "sites_fractional": [["O", 0.6276, 0.3328, 0.3705], ["La", 0.2772, 0.0038, 0.4347], ["La", 0.0147, 0.2918, 0.903], ["La", 0.3135, 0.2485, 0.2808], ["O", 0.5706, 0.2962, 0.9173], ["O", 0.275, 0.503, 0.083], ["Sr", 0.6819, 0.9359, 0.7025], ["La", 0.9486, 0.7663, 0.7543], ["La", 0.5022, 0.2245, 0.4772], ["Sr", 0.4833, 0.2601, 0.7519], ["O", 0.2771, 0.1887, 0.4498], ["O", 0.8091, 0.6935, 0.8744], ["La", 0.2291, 0.7169, 0.6535], ["Sr", 0.2586, 0.1247, 0.9445], ["O", 0.4651, 0.8302, 0.2853], ["O", 0.1463, 0.2048, 0.2086], ["O", 0.4961, 0.7785, 0.0455], ["O", 0.2811, 0.8693, 0.7514], ["La", 0.7299, 0.7382, 0.4971], ["O", 0.1501, 0.0522, 0.5582], ["Sr", 0.1174, 0.7687, 0.4342], ["La", 0.2913, 0.4739, 0.4708], ["O", 0.882, 0.3735, 0.8156], ["O", 0.4491, 0.038, 0.5206], ["O", 0.0777, 0.836, 0.619], ["Sr", 0.4439, 0.9503, 0.1357], ["O", 0.9022, 0.0924, 0.2211], ["Sr", 0.1585, 0.4696, 0.6964], ["O", 0.4532, 0.312, 0.1739], ["La", 0.8829, 0.2679, 0.1639], ["O", 0.975, 0.8848, 0.0955], ["O", 0.4142, 0.3641, 0.3917], ["Sr", 0.0029, 0.4624, 0.4541], ["O", 0.613, 0.6118, 0.3899], ["Sr", 0.666, 0.4551, 0.5279], ["O", 0.3751, 0.587, 0.3281], ["O", 0.0643, 0.1667, 0.7672], ["La", 0.4359, 0.7207, 0.4379], ["O", 0.8261, 0.1906, 0.9616], ["Sr", 0.8531, 0.5293, 0.7189], ["O", 0.5755, 0.0856, 0.7723], ["Sr", 0.1274, 0.4018, 0.1743], ["Sr", 0.0731, 0.2214, 0.4082], ["O", 0.0821, 0.34, 0.5779], ["Sr", 0.7907, 0.242, 0.4208], ["O", 0.314, 0.1241, 0.7622], ["La", 0.3756, 0.8006, 0.9027], ["O", 0.5761, 0.8196, 0.549], ["O", 0.0239, 0.9073, 0.8372], ["La", 0.1259, 0.8633, 0.9911], ["O", 0.6975, 0.613, 0.6314], ["O", 0.6163, 0.0418, 0.1049], ["Sr", 0.9167, 0.0226, 0.9409], ["O", 0.5867, 0.301, 0.6044], ["O", 0.051, 0.7073, 0.9372], ["O", 0.5386, 0.8217, 0.7996], ["O", 0.1083, 0.949, 0.352], ["O", 0.4174, 0.0877, 0.2799], ["O", 0.2858, 0.8206, 0.4885], ["La", 0.1772, 0.5765, 0.9368], ["O", 0.8315, 0.8488, 0.6092], ["O", 0.3813, 0.625, 0.5811], ["O", 0.0328, 0.6116, 0.7205], ["O", 0.1764, 0.3932, 0.3529], ["O", 0.3217, 0.3651, 0.6333], ["La", 0.6527, 0.1144, 0.9328], ["Sr", 0.5291, 0.6676, 0.692], ["La", 0.6677, 0.7947, 0.9414], ["Sr", 0.6167, 0.7214, 0.2185], ["O", 0.2964, 0.6404, 0.8141], ["La", 0.217, 0.2213, 0.6341], ["Sr", 0.9032, 0.6999, 0.0447], ["O", 0.9195, 0.1441, 0.509], ["La", 0.5311, 0.4633, 0.2918], ["O", 0.7434, 0.9532, 0.885], ["La", 0.5618, 0.9583, 0.3963], ["O", 0.0952, 0.0657, 0.0052], ["La", 0.5916, 0.196, 0.2119], ["Sr", 0.4308, 0.9826, 0.7005], ["O", 0.8453, 0.4139, 0.555], ["La", 0.366, 0.6512, 0.152], ["O", 0.6431, 0.1145, 0.3745], ["Sr", 0.7835, 0.9443, 0.1925], ["O", 0.7117, 0.3089, 0.1378], ["O", 0.7464, 0.7799, 0.102], ["O", 0.9752, 0.3859, 0.0602], ["O", 0.1501, 0.5957, 0.5106], ["Sr", 0.4483, 0.4131, 0.023], ["O", 0.5186, 0.554, 0.1292], ["O", 0.2537, 0.7291, 0.0311], ["O", 0.1554, 0.3984, 0.8711], ["La", 0.141, 0.9891, 0.7261], ["Sr", 0.9222, 0.2618, 0.6534], ["La", 0.0661, 0.0358, 0.1901], ["O", 0.7098, 0.8527, 0.3459], ["Sr", 0.7457, 0.3666, 0.9553], ["O", 0.9374, 0.3316, 0.3228], ["O", 0.3133, 0.9556, 0.9906], ["Sr", 0.9693, 0.9717, 0.5076]]}, "structure_after_r2scan": {"lattice_angstrom": [[12.217, 0.442, 0.956], [0.442, 12.713, -0.003], [0.956, -0.003, 12.865]], "sites_fractional": [["O", 0.73, 0.3816, 0.3397], ["La", 0.2826, 0.9867, 0.4305], ["La", 0.0174, 0.3134, 0.911], ["La", 0.3062, 0.1973, 0.251], ["O", 0.5403, 0.3077, 0.8932], ["O", 0.2946, 0.4884, 0.064], ["Sr", 0.72, 0.9554, 0.6922], ["La", 0.9636, 0.789, 0.8278], ["La", 0.4689, 0.2159, 0.4544], ["Sr", 0.471, 0.2807, 0.7264], ["O", 0.2759, 0.2153, 0.4387], ["O", 0.8059, 0.6818, 0.8586], ["La", 0.2471, 0.7672, 0.6852], ["Sr", 0.2875, 0.1362, 0.9746], ["O", 0.4594, 0.8377, 0.3189], ["O", 0.2015, 0.2367, 0.1198], ["O", 0.5001, 0.7719, 0.064], ["O", 0.2961, 0.9033, 0.7846], ["La", 0.7489, 0.7461, 0.485], ["O", 0.1544, 0.0616, 0.5563], ["Sr", 0.0691, 0.7153, 0.526], ["La", 0.2653, 0.4206, 0.4228], ["O", 0.8781, 0.4233, 0.8427], ["O", 0.4234, 0.0463, 0.5271], ["O", 0.0757, 0.8935, 0.7152], ["Sr", 0.4365, 0.9455, 0.1494], ["O", 0.8299, 0.1176, 0.148], ["Sr", 0.1407, 0.4728, 0.6752], ["O", 0.4534, 0.1533, 0.0729], ["La", 0.8348, 0.3007, 0.1952], ["O", 0.0042, 0.9278, 0.1917], ["O", 0.4456, 0.3153, 0.2957], ["Sr", 0.9776, 0.4252, 0.4506], ["O", 0.594, 0.6064, 0.3703], ["Sr", 0.6565, 0.4692, 0.5154], ["O", 0.3722, 0.5531, 0.3127], ["O", 0.0487, 0.1866, 0.7704], ["La", 0.4061, 0.6926, 0.4225], ["O", 0.775, 0.2059, 0.894], ["Sr", 0.8346, 0.5536, 0.7136], ["O", 0.5863, 0.1063, 0.7473], ["Sr", 0.1275, 0.4067, 0.1498], ["Sr", 0.0686, 0.1897, 0.4368], ["O", 0.0661, 0.3267, 0.5791], ["Sr", 0.7634, 0.2169, 0.4602], ["O", 0.3136, 0.1495, 0.7752], ["La", 0.3813, 0.8215, 0.9255], ["O", 0.6159, 0.8642, 0.5685], ["O", 0.0259, 0.9156, 0.9354], ["La", 0.1105, 0.8361, 0.0614], ["O", 0.6958, 0.6243, 0.612], ["O", 0.6465, 0.9827, 0.0796], ["Sr", 0.8775, 0.0625, 0.9627], ["O", 0.5772, 0.299, 0.5525], ["O", 0.0516, 0.6829, 0.9655], ["O", 0.5549, 0.8647, 0.8247], ["O", 0.1794, 0.067, 0.3029], ["O", 0.4449, 0.0655, 0.2953], ["O", 0.2355, 0.8108, 0.4937], ["La", 0.2178, 0.5779, 0.9247], ["O", 0.8862, 0.8103, 0.5613], ["O", 0.4074, 0.6847, 0.5918], ["O", 0.0898, 0.661, 0.7067], ["O", 0.1492, 0.3608, 0.3232], ["O", 0.3163, 0.3629, 0.5943], ["La", 0.6097, 0.132, 0.9115], ["Sr", 0.5371, 0.7163, 0.7004], ["La", 0.6821, 0.8193, 0.9547], ["Sr", 0.6257, 0.7259, 0.2185], ["O", 0.3443, 0.6785, 0.8216], ["La", 0.2099, 0.2134, 0.6351], ["Sr", 0.8852, 0.591, 0.0029], ["O", 0.8773, 0.1206, 0.5686], ["La", 0.57, 0.4486, 0.2687], ["O", 0.8026, 0.9289, 0.8495], ["La", 0.568, 0.9532, 0.4071], ["O", 0.0634, 0.1363, 0.9878], ["La", 0.614, 0.1396, 0.1861], ["Sr", 0.4457, 0.0011, 0.7024], ["O", 0.8222, 0.4053, 0.5796], ["La", 0.3862, 0.6221, 0.1361], ["O", 0.6412, 0.1173, 0.3673], ["Sr", 0.8143, 0.9157, 0.1825], ["O", 0.6561, 0.3096, 0.1298], ["O", 0.783, 0.7512, 0.0879], ["O", 0.9457, 0.4106, 0.08], ["O", 0.1124, 0.5394, 0.49], ["Sr", 0.4459, 0.3523, 0.0626], ["O", 0.5484, 0.5173, 0.1052], ["O", 0.2635, 0.7133, 0.0448], ["O", 0.1519, 0.424, 0.8583], ["La", 0.1356, 0.0243, 0.818], ["Sr", 0.8852, 0.2613, 0.6944], ["La", 0.0459, 0.1014, 0.1759], ["O", 0.7147, 0.8371, 0.3321], ["Sr", 0.7043, 0.3806, 0.9491], ["O", 0.9447, 0.2238, 0.3093], ["O", 0.2724, 0.9531, 0.032], ["Sr", 0.9917, 0.9692, 0.5768]]}, "run_times": ["r²SCAN and HSE06 on the channel in our DFT code, 2 runs (3 to 12 atoms): 8 to 30 s each on 16 vCPUs (AMD EPYC, Intel Xeon).", "melt, quench and vibrations of the glass with PET-MAD, 6 runs (99 atoms): 923 to 1,396 s each on 4 vCPUs (AMD EPYC, Intel Xeon).", "r²SCAN relaxation of the glass in our DFT code, 6 runs (99 atoms): 155 to 805 s each on 16 vCPUs (AMD EPYC, Intel Xeon).", "levels of the glass in our DFT code, once with HSE06 and twice with dielectric-dependent PBE0, 6 runs (99 atoms): 366 to 593 s each on 16 vCPUs (AMD EPYC).", "melt and quench of the film with PET-MAD, 16 runs (120 atoms): 720 to 1,402 s each on 4 vCPUs (AMD EPYC, Intel Xeon).", "relaxation of the sheet on the film with PET-MAD and D3, 16 runs (156 atoms): 242 to 757 s each on 4 vCPUs (AMD EPYC, Intel Xeon).", "r²SCAN+rVV10 relaxation of the stack in our DFT code, 16 runs (156 atoms): 91 to 302 s each on 16 vCPUs (AMD EPYC)."]}